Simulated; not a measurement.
{"film": "amorphous Ga–Zn oxide (Ga:Zn = 5:1)", "defect": "an oxygen vacancy", "method": "Plane-wave PAW DFT in VASP 6.6.1, with the potentials In_d, Ga_d_GW, Zn, O and H, at 450 eV, in a periodic amorphous cell of about 72 metal atoms, made self-consistent at the one k-point (¼, ¼, ¼). Each run begins with a rough one in PBEsol, which in a charged cell gives a BRMIX warning, as it starts from neutral atoms. Every run is a single point at a structure that r²SCAN relaxed in our DFT code, in a cell that a learned potential had quenched. A defect's structure is a minimum from a search about one site. It needn't be the lowest there, nor its charge the stable one. The cell has one defect for about 100 O, and a uniform background cancels any charge. Its O are matched to the perfect film's by the least movement, which also names any vacant site, and a distance from the defect is from the nearest of that site and its H. r²SCAN and LAK are meta-GGAs, and HSE06 is a screened hybrid. A hyperfine coupling, as ESR or ENDOR sees it, is between the cell's one unpaired electron and a nucleus, with the atoms at rest, scalar relativity and no spin–orbit coupling. It has an isotropic (Fermi contact) part and a dipolar one, and its principal values include both. The core's polarisation is included for O, and left out for the metals. The nuclear g-factors are 5.586 for ¹H, −0.758 for ¹⁷O, 1.231 for ¹¹⁵In, 1.344 for ⁶⁹Ga and 0.350 for ⁶⁷Zn, from PySCF's table. An atom's spin is that within its own sphere, so the atoms' spins add up to less than one, and H's small sphere holds only about 37% of a neutral H atom's. The spread is the share of the atoms over which the spin lies, by the participation ratio of their spins' sizes. The pattern's standard deviation is that in field of all the ESR lines together, resolved splittings included, from the couplings of all the cell's In, Ga and H, taken as those isotopes, over all directions, at a g of 2 and in a much greater field. It isn't one line's width, and where one nucleus gives most of it, ESR may see separate lines. In, Ga and Zn count as bonded to O within 2.65, 2.35 and 2.5 Å, and to H within 2.45, 2.2 and 2.25, and H to O within 1.3.", "film's_making": "The film is modelled by 8 cubic, periodic and stoichiometric cells of 174 atoms, with no surface and no hydrogen of their own. A learned potential cooled each from a melt, at 10 K/ps from 1,900 to 700 K, at no pressure. r²SCAN relaxed the cells to zero pressure, though a cube keeps a shear stress of about 1 GPa, and aged them: it put a vacancy (neutral, and +2) or a proton at each O, or a hydride beside each metal atom, relaxed, undid that and relaxed again, and kept any form that was over 0.04 eV lower with no O–O or metal–metal bond. A wider search can still find lower ones. A sputtered or ALD film isn't made so, and its structure may differ.", "known_errors": "Such a form is almost never the stable one, and many sites have none. Of about 2,100, 99% lay over the mean of the two neighbouring charges in HSE06, and a neutral H atom by 1.7 to 3.2 eV. In eight small radicals in r²SCAN, each element's largest principal values were on average within 3% of those of PySCF with all electrons. In another, whose spin lies in a p orbital of O, r²SCAN's isotropic part there was 50% too large, and HSE06's 4%. At a Zn with spin in its d shell, the core's term that is left out can exceed the isotropic coupling. In six defects' cells in r²SCAN, four k-points moved the largest isotropic coupling by at most 3%, though in three the gap closed, so a larger cell, which wasn't tried, might not hold the electron so. LAK's and HSE06's values are at r²SCAN's structure, and would differ at their own. No second code has repeated a film.", "lab_check": "Against the largest principal values at ten nuclei, of interstitial Zn in ZnSe, H in CaF₂, muonium in MgO and the radicals ZnH, GaO and InO, HSE06's median miss was 5%, with eight within 30%, which passes our bars of 15% and three quarters. r²SCAN's was 5%, and LAK's 6%. But the only Ga and In among them, in GaO and InO, were 46 and 68% too small in HSE06, 30 and 44% in r²SCAN, and 10 and 12% in LAK. We found no measured coupling of a vacancy, or in a film.", "series": "Hyperfine couplings: oxygen vacancies in amorphous Ga–Zn oxide (Ga:Zn = 5:1)", "cell": {"name": "cell 4, site 130", "atoms_with_no_defect": "Ga60 Zn12 O102", "side_Å": 12.78, "film's_density_g/cm³": 5.2}, "charge": "+1", "metals_about_the_vacant_site_in_the_perfect_film": "Ga3", "atoms_within_4_Å_of_the_defect_or_described_below,_by_their_numbers_in_this_cell,_xyz_in_Å": "the vacant site: 0.00 0.00 0.00; Ga 3: 0.61 -1.05 1.17; Ga 55: -1.13 1.30 0.63; O 90: -1.42 0.60 -1.12; O 166: 1.47 -0.63 -1.49; Ga 44: -0.13 -0.07 -2.25; O 144: 0.19 2.41 1.33; O 111: 1.88 -0.13 2.14; O 130: 1.41 -2.59 0.39; O 117: -0.69 -2.22 1.86; O 150: -2.34 1.02 2.01; Ga 21: 2.94 0.58 -1.63; Ga 34: 1.45 1.67 2.60; O 74: -1.14 -1.38 -3.02; O 107: 2.17 2.23 -1.68; O 76: -2.41 2.59 0.05; Ga 38: 2.11 -2.51 -1.36; Zn 63: 1.40 3.26 -0.23; Ga 27: -3.33 0.87 -1.43; O 86: 0.63 0.86 -3.70; O 131: 2.79 2.39 1.43; Zn 61: 3.09 -1.44 2.95", "electrons": "one more than O²⁻, OH⁻, H⁻ and H₂ need", "spin's_spread": {"r²SCAN": 0.037, "LAK": 0.038, "HSE06": 0.034}, "atom_with_the_most_spin_in_its_sphere": {"r²SCAN": "Ga 3", "LAK": "Ga 3", "HSE06": "Ga 3"}, "nuclei,_which_are_any_H_and_the_atoms_with_the_most_spin_or_contact_density": [{"nucleus": "⁶⁹Ga of atom 3", "neighbours": "O at 1.85, 1.88 and 1.90 Å; nearest metal Ga at 2.97 Å", "from_the_defect_Å": 1.68, "in_the_perfect_film": "O at 1.81, 1.84, 1.85 and 1.87 Å; nearest metal Zn at 2.98 Å", "moved_from_there_Å": 0.15, "spin_in_s,_p_and_d": {"r²SCAN": "0.107 0.106 0.011", "LAK": "0.108 0.104 0.010", "HSE06": "0.110 0.109 0.013"}, "isotropic_coupling_MHz": {"r²SCAN": 2087, "LAK": 2120, "HSE06": 2104}, "principal_values_MHz": {"r²SCAN": [2017, 2020, 2224], "LAK": [2046, 2048, 2264], "HSE06": [2032, 2034, 2246]}}, {"nucleus": "¹⁷O of atom 111", "neighbours_(and_how_many_O_each_metal_has)": "Ga at 1.85 Å (3 O), Ga at 1.91 Å (5 O), Zn at 1.95 Å (4 O)", "from_the_defect_Å": 2.86, "in_the_perfect_film": "Ga at 1.84 Å (4 O), Ga at 1.91 Å (5 O), Zn at 1.92 Å (3 O)", "moved_from_there_Å": 0.11, "spin_in_s,_p_and_d": {"r²SCAN": "0.007 0.069 0.000", "LAK": "0.007 0.072 0.000", "HSE06": "0.007 0.067 0.000"}, "isotropic_coupling_MHz": {"r²SCAN": -60.0, "LAK": -61.9, "HSE06": -58.4}, "principal_values_MHz": {"r²SCAN": [-45.5, -46.2, -88.2], "LAK": [-48.3, -48.6, -88.9], "HSE06": [-44.0, -44.8, -86.4]}}, {"nucleus": "⁶⁹Ga of atom 55", "neighbours": "O at 1.86, 1.87, 1.91 and 1.91 Å; nearest metal Ga at 2.84 Å", "from_the_defect_Å": 1.83, "in_the_perfect_film": "O at 1.87, 1.88, 1.91, 1.92 and 2.03 Å; nearest metal Ga at 2.81 Å", "moved_from_there_Å": 0.18, "spin_in_s,_p_and_d": {"r²SCAN": "0.018 0.031 0.016", "LAK": "0.016 0.028 0.016", "HSE06": "0.018 0.032 0.017"}, "isotropic_coupling_MHz": {"r²SCAN": 336, "LAK": 312, "HSE06": 332}, "principal_values_MHz": {"r²SCAN": [306, 310, 391], "LAK": [280, 284, 371], "HSE06": [302, 306, 389]}}, {"nucleus": "¹⁷O of atom 117", "neighbours_(and_how_many_O_each_metal_has)": "Ga at 1.84 Å (4 O), Ga at 1.88 Å (3 O), Ga at 1.93 Å (5 O)", "from_the_defect_Å": 2.98, "in_the_perfect_film": "Ga at 1.85 Å (4 O), Ga at 1.87 Å (4 O), Ga at 1.91 Å (4 O)", "moved_from_there_Å": 0.13, "spin_in_s,_p_and_d": {"r²SCAN": "0.007 0.053 0.000", "LAK": "0.008 0.058 0.000", "HSE06": "0.007 0.050 0.000"}, "isotropic_coupling_MHz": {"r²SCAN": -66.5, "LAK": -69.2, "HSE06": -64.6}, "principal_values_MHz": {"r²SCAN": [-55.3, -55.8, -88.4], "LAK": [-58.1, -58.3, -91.2], "HSE06": [-53.8, -54.3, -85.7]}}, {"nucleus": "⁶⁷Zn of atom 61", "neighbours": "O at 1.91, 1.91, 1.95 and 2.48 Å; nearest metal Ga at 3.02 Å", "from_the_defect_Å": 4.51, "in_the_perfect_film": "O at 1.88, 1.90 and 1.92 Å; nearest metal Ga at 2.98 Å", "moved_from_there_Å": 0.18, "spin_in_s,_p_and_d": {"r²SCAN": "0.003 0.002 0.003", "LAK": "0.002 0.002 0.003", "HSE06": "0.003 0.002 0.002"}, "isotropic_coupling_MHz": {"r²SCAN": 12.0, "LAK": 10.8, "HSE06": 10.8}, "principal_values_MHz": {"r²SCAN": [10.7, 11.9, 13.4], "LAK": [9.6, 10.7, 12.2], "HSE06": [9.7, 10.6, 12.0]}}, {"nucleus": "⁶⁹Ga of atom 27", "neighbours": "O at 1.84, 1.86, 1.87 and 1.95 Å; nearest metal Ga at 2.96 Å", "from_the_defect_Å": 3.73, "in_the_perfect_film": "O at 1.83, 1.84, 1.85 and 1.86 Å; nearest metal Ga at 2.94 Å", "moved_from_there_Å": 0.16, "spin_in_s,_p_and_d": {"r²SCAN": "0.002 0.002 0.001", "LAK": "0.002 0.002 0.001", "HSE06": "0.002 0.002 0.001"}, "isotropic_coupling_MHz": {"r²SCAN": 43.4, "LAK": 37.9, "HSE06": 38.1}, "principal_values_MHz": {"r²SCAN": [41.1, 41.6, 47.6], "LAK": [35.4, 35.9, 42.3], "HSE06": [36.0, 36.4, 42.0]}}], "ESR_pattern's_standard_deviation_mT": {"whole": {"r²SCAN": 84.6, "LAK": 85.7, "HSE06": 85.2}, "without_the_nucleus_that_adds_most": {"r²SCAN": 13.7, "LAK": 12.7, "HSE06": 13.5}}, "run_times": ["r²SCAN single point with spin, and hyperfine couplings, in VASP (173 atoms): 1,878 s on 16 vCPUs (AMD EPYC).", "LAK single point with spin, and hyperfine couplings, in VASP (173 atoms): 2,616 s on 16 vCPUs (Intel Xeon).", "HSE06 single point with spin, and hyperfine couplings, in VASP (173 atoms): 4,121 s on 32 vCPUs (AMD EPYC)."]}